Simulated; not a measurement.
{"formula": "CdIn2GeAs4", "space_group": "I-42m", "property": "point defect", "of": {"defect": "Al on Ge's site"}, "method": {"name": "r²SCAN+rVV10 supercell at one k-point, searched from several starting structures in PBEsol, corrected for its size, and set against HSE06's band edges", "program": "VASP 6.6.1, with our DFT code for the band edges and the permittivity, and pydefect 0.10.1 for the correction", "known_error": "Twenty-four acceptors' levels were 0.26 eV from measured ones on average, and mostly too deep; formation energies were 0.5 eV off for Schottky and Frenkel pairs, nearly all in halides, and a like calculation of neutral oxygen vacancies was 0.8 eV off."}, "notes": ["Charges from +1 to −1 were calculated, in a supercell of 48 atoms whose images lie 11.2 Å apart. There, at one mean-value k-point, away from Γ, VASP relaxed seven defect structures with PBEsol, and then, with r²SCAN+rVV10, the best at each charge that the defect held. A relaxation stops, often at its first step in the second functional, once it is predicted to gain under 4 meV more in the first or 8 meV in the second, and that gain is counted. One that runs out of steps may have up to 50 meV left. The size correction (after Kumagai and Oba) uses a static permittivity of 15.4 to 15.5 by axis, from our DFT code's perturbation theory with r²SCAN. That functional gives this crystal a direct gap of only 0.16 eV, so the permittivity is a rough one, from a coarse k-mesh that avoids the points of high symmetry.", "Only the nearest neighbours are listed, so longer bonds may be left out."], "caution": "The crystal's structure or ground state is in some doubt; see the notes after the results.", "values": {"host_band_gap_eV": 0.47, "stable_charges": [0, -1], "transition_levels": [{"charges": "0/-1", "above_valence_band_eV": 0.02, "below_conduction_band_eV": 0.45, "kind": "shallow acceptor"}], "formation_energy_with_fermi_level_at_valence_band_top_eV": {"+1": 1.21, "0": 0.57, "-1": 0.59}, "formation_energy_with_fermi_level_in_mid_gap_eV": 0.35, "growth_for_these_energies": {"favours_the_defect": "most", "chemical_potentials_from_elements_at_0_K_eV": {"Al": -1.1, "Ge": -0.12}, "in_equilibrium_with": ["the phases into which the crystal would decompose, in its place", "solid InAs from the Materials Project", "solid CdAs from the Materials Project", "solid InAlAs₂ from Alexandria"]}}, "structure": {"cell": {"a": 6.024, "c": 11.69}, "sites": [["Cd", "2a", 0, 0, 0], ["In", "4d", 0, 0.5, 0.25], ["Ge", "2b", 0, 0, 0.5], ["As", "8i", 0.235, 0.235, 0.3811]], "relaxed_in": "r²SCAN+rVV10", "starting_structure": "a calculated one from the Alexandria database"}, "ground_state": {"method": "r²SCAN+rVV10", "program": "our DFT code", "energy_above_hull_meV_per_atom": 6, "magnetic_order": "none"}, "notes_on_the_results": {"notes": ["Aligned by the mean electrostatic potential, HSE06's valence-band top lies 0.14 eV below r²SCAN+rVV10's, and its conduction-band bottom 0.18 eV above r²SCAN+rVV10's, whose gap is 0.14 eV with the supercell's settings. Unless it is said below, a deep level stays put while those edges move, so its depth changes by that edge's shift.", "The level (0/−1) is shallow: no deeper state of its hole was found by a search that began in PBEsol, and a hydrogen-like model with a calculated band mass of 0.37 free-electron masses binds it by roughly 0.021 eV. No positive state was found to be stable in the gap (though the crossing (+1/−1) lies only 0.31 eV inside the valence band).", "At a charge of −1, it has 4 As at 2.43 Å, where Ge had 4 As at 2.44 Å.", "At a charge of +1 it or the atoms near it can rearrange, but the best such structure that was found misses being stable by 0.65 eV where it comes nearest: it has 4 As at 2.37 to 2.48 Å, where Ge had 4 As at 2.44 Å, and lies 0.4 Å off the site, and 2 As atoms have moved 0.7 Å off their sites.", "These energies put the crystal 6 meV per atom above its competing phases of other formulas, which is within the functional's error, so it is taken as level with them, which narrows the chemical potentials' range or fixes them.", "The remaining notes are on the crystal's structure and ground state.", "In r²SCAN+rVV10, a gap as narrow as this crystal's is often half the real one, or less."]}, "run_times": {"this_property": ["Our DFT code, r²SCAN single point, 2 runs (8 atoms): 11 s (75 k-points) and 14 s (200 k-points) on 4 vCPUs (AMD EPYC).", "Our DFT code, r²SCAN single point with band energies, 5 runs (8 atoms, 5×5×5 k-mesh): from 8 s (bands at 4 k-points) to 22 s (bands at 70 k-points) on 4 vCPUs (AMD EPYC), summing to 64 s.", "Our DFT code, HSE06 single point (8 atoms, 75 k-points): 41 s on 16 vCPUs (AMD EPYC).", "Our DFT code, HSE06 single point with band energies (8 atoms, 75 k-points, bands at 3 k-points): 69 s on 16 vCPUs (AMD EPYC).", "Our DFT code, r²SCAN DFPT permittivity and Born charges with their ground state (8 atoms, 75 k-points): 11 min on 4 vCPUs (AMD EPYC).", "Our DFT code, r²SCAN DFPT Γ-point phonons with their ground state (8 atoms, 75 k-points): 10 min on 16 vCPUs (AMD EPYC).", "pydefect, finite-size charge corrections, 6 runs: 2 to 3 s each on 4 vCPUs, summing to 13 s.", "Its runs, timed or not, include those on the perfect crystal, and any on an element, but not those behind its hull of competing phases."]}}